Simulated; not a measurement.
{"formula": "HgBiAs", "space_group": "P3m1", "property": "plasma frequency and Fermi velocity", "method": {"name": "r²SCAN+rVV10", "program": "The DFT code and BoltzTraP2 26.3.1", "known_error": "In our tests on 28 metals, its plasma frequencies missed the measured ones by 13% in the median and were mostly too high, most of all in the magnets Fe and FeSn, at 1.7 and 2.6 times the measured."}, "notes": ["BoltzTraP2 interpolated the bands from 290 irreducible k-points. The sums over the Fermi surface are at 300 K, without spin–orbit coupling. The plasma frequency is Drude's, unscreened. All electrons are taken to have one mean free path λ, which isn't calculated. Correlations that make electrons heavier are left out."], "structure": {"cell": {"a": 4.116, "c": 5.602}, "sites": [["Hg", "1a", 0, 0, 0], ["Bi", "1b", "1/3", "2/3", 0.3952], ["As", "1c", "2/3", "1/3", 0.6705]], "relaxed_in": "r²SCAN+rVV10", "starting_structure": "a calculated one from the Alexandria database"}, "values": {"plasma_frequency_eV": 4.61, "rms_fermi_velocity_1e5_m_per_s": 9.01, "resistivity_times_mean_free_path_1e-16_ohm_m2": 22.6, "lowest_plasma_frequency_eV": 4.31, "highest_plasma_frequency_eV": 5.15, "resistivity_times_mean_free_path_along_best_axis_1e-16_ohm_m2": 18.6, "resistivity_times_mean_free_path_along_worst_axis_1e-16_ohm_m2": 25.3}, "ground_state": {"method": "r²SCAN+rVV10", "program": "dft", "energy_above_hull_meV_per_atom": 84, "magnetic_order": "none"}, "notes_on_the_results": {"notes": ["The plasma frequency is 4.31 eV in the ab plane and 5.15 along c, with a root mean square of 4.61.", "The resistivity times λ is 25.3 × 10⁻¹⁶ Ω m² in the ab plane and 18.6 along c, with a harmonic mean of 22.6."]}, "run_times": {"this_property": ["r²SCAN+rVV10 single point with band energies, 3 runs (3 atoms, 700 k-points): from 12 s (bands at 101 k-points) to 20 s (bands at 290 k-points) on 4 vCPUs (AMD EPYC), summing to 50 s.", "BoltzTraP2, band interpolation and Boltzmann transport, 2 runs (3 atoms, 4 bands): 10 s (101 irreducible k-points) and 10 s (290 irreducible k-points) on 4 vCPUs (AMD EPYC).", "Together these used 4.7 vCPU-minutes."]}}